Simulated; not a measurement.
{"formula": "La6BiAs5", "space_group": "C2/m", "property": "plasma frequency and Fermi velocity", "method": {"name": "r²SCAN+rVV10", "program": "The DFT code and BoltzTraP2 26.3.1", "known_error": "In our tests on 28 metals, its plasma frequencies missed the measured ones by 13% in the median and were mostly too high, most of all in the magnets Fe and FeSn, at 1.7 and 2.6 times the measured."}, "notes": ["BoltzTraP2 interpolated the bands from 3681 irreducible k-points. The sums over the Fermi surface are at 300 K, without spin–orbit coupling. The plasma frequency is Drude's, unscreened. All electrons are taken to have one mean free path λ, which isn't calculated. Correlations that make electrons heavier are left out."], "caution": "Some of these results are doubtful; see the notes after them.", "values": {"plasma_frequency_eV": 0.59, "rms_fermi_velocity_1e5_m_per_s": 3.18, "resistivity_times_mean_free_path_1e-16_ohm_m2": 486, "lowest_plasma_frequency_eV": 0.58, "highest_plasma_frequency_eV": 0.6, "resistivity_times_mean_free_path_along_best_axis_1e-16_ohm_m2": 480, "resistivity_times_mean_free_path_along_worst_axis_1e-16_ohm_m2": 491}, "structure": {"cell": {"a": 7.661, "b": 13.265, "c": 7.652, "beta": 109.53}, "sites": [["La", "4i", 0.2593, 0, 0.7435], ["La", "8j", 0.2421, 0.3274, 0.7446], ["Bi", "2a", 0, 0, 0], ["As", "2d", 0, 0.5, 0.5], ["As", "4g", 0, 0.3332, 0], ["As", "4h", 0, 0.1644, 0.5]], "relaxed_in": "r²SCAN+rVV10", "starting_structure": "a calculated one from the Alexandria database"}, "ground_state": {"method": "r²SCAN+rVV10", "program": "dft", "energy_above_hull_meV_per_atom": 22, "magnetic_order": "none"}, "notes_on_the_results": {"notes": ["The plasma frequency is 0.60 eV at 14° from c, 0.59 at 14° from the normal to the bc plane and 0.58 along b, with a root mean square of 0.59. On their own k-mesh, these sums have 0.040 states per eV and atom at the Fermi level.", "The resistivity times λ is 480 × 10⁻¹⁶ Ω m² at 13° from c, 487 at 13° from the normal to the bc plane and 491 along b, with a harmonic mean of 486.", "In this method it has few carriers, whose number rests on a slight overlap of the bands, so these figures are only rough.", "The remaining notes are on the crystal's structure and ground state.", "The ground state's bands, in r²SCAN+rVV10, touch or overlap only slightly, and that functional can close a real gap.", "Spin–orbit coupling takes the ground state's density of states at the Fermi level from 0.04 to 0.07 per eV per atom."]}, "run_times": {"this_property": ["r²SCAN+rVV10 single point with band energies, 10 runs (12 atoms, 5×5×5 k-mesh): from 17 s (bands at 68 k-points) to 2.3 min (bands at 1,841 k-points) on 16 vCPUs (AMD EPYC), summing to 9.6 min.", "BoltzTraP2, band interpolation and Boltzmann transport, 4 runs (12 atoms, 5 bands): from 2 s (68 irreducible k-points) to 7 s (1,241 irreducible k-points) on 4 vCPUs (AMD EPYC), summing to 15 s.", "BoltzTraP2, band interpolation and Boltzmann transport (12 atoms, 5 bands, 3,681 irreducible k-points): 25 s on 32 vCPUs (AMD EPYC).", "Together these used 2.8 vCPU-hours."]}}